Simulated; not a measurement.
{"formula": "CsVS3", "space_group": "P-1", "property": "orbital make-up of the electronic states", "method": {"name": "r²SCAN+rVV10, with Löwdin's projections of the states", "program": "our DFT code", "known_error": "In our tests on 61 crystals, our DFT code and VASP agreed within 0.05 eV on a centre and 1 point on a share nine times in ten, but another choice of orbitals often changes a share by 10 to 60% of itself, and typically moves a centre by 0.1 eV, or by 0.3 for an early metal's d and 0.7 for a metal's p."}, "notes": ["Our DFT code projects the states on free atoms' orbitals, made orthogonal by Löwdin's method, and our own script averages over energy, so counts and shares are approximate.", "A shell's centre is the mean energy of the middle 80% of its filled states, over all its element's atoms, and its marks are the means around their 10% and 90% points. Its count includes its share of the bonds, so a formally empty shell has one too.", "Energies are from the valence-band top, and states are counted down to −17 eV. A shell may have gaps between its marks, so its centre is a mean and needn't be a level. Weight in a distant band can pull a mark far out, and the centre too.", "The shares of the highest filled and the lowest empty state are means over any states that are degenerate with them. Those within 0.3 eV can differ, since a flatter band nearby can outweigh that state.", "The rest of the states lies in shells that aren't named, such as most elements' outer s, or in no orbital, as between the atoms. Most metals' empty p shells aren't projected on, so their neighbours' counts and shares take in part of that weight.", "The empty d shell of Cs isn't projected on, so the other atoms' shares take in part of that weight.", "These states are calculated without spin–orbit coupling, which would split Cs 5p.", "The remaining notes are on the crystal's structure and ground state.", "Without a U, the gap in r²SCAN+rVV10 of a compound with moments on an open d shell can be several times too narrow.", "r²SCAN+rVV10 can choose the wrong magnetic order, or give one to a crystal that really has none."], "caution": "The crystal's structure or ground state is in some doubt; see the notes after the results.", "values": {"filled_shells": {"Cs 5p": {"electrons_per_atom": 6.0, "centre_eV": -8.5, "lower_mark_eV": -8.8, "upper_mark_eV": -8.1}, "V 3d": {"electrons_per_atom": 3.7, "centre_eV": -2.8, "lower_mark_eV": -6.3, "upper_mark_eV": -0.5}, "S 3p": {"electrons_per_atom": 4.6, "centre_eV": -3.11, "lower_mark_eV": -5.3, "upper_mark_eV": -1.3}}, "shares_within_0.3_eV_of_the_valence_band_top_percent": {"V 3d": 62, "S 3p": 35, "the rest": 3}, "shares_within_0.3_eV_of_the_conduction_band_bottom_percent": {"V 3d": 74, "S 3p": 21, "the rest": 4}, "shares_of_the_highest_filled_state_percent": {"V 3d": 62, "S 3p": 35, "the rest": 3}, "shares_of_the_lowest_empty_state_percent": {"V 3d": 82, "S 3p": 14, "the rest": 4}}, "structure": {"cell": {"a": 5.951, "b": 7.106, "c": 7.898, "alpha": 119.55, "beta": 92.06, "gamma": 108.02}, "sites": [["Cs", "2i", 0.2911, 0.294, 0.1401], ["V", "2i", 0.2237, 0.937, 0.5038], ["S", "2i", 0.1624, 0.6516, 0.5833], ["S", "2i", 0.1658, 0.2654, 0.6911], ["S", "2i", 0.4012, 0.905, 0.2566]], "relaxed_in": "r²SCAN+rVV10", "starting_structure": "a calculated one from the Alexandria database"}, "ground_state": {"method": "r²SCAN+rVV10", "program": "our DFT code", "energy_above_hull_meV_per_atom": 13, "magnetic_order": "antiferromagnetic"}, "notes_on_the_results": {"notes": ["The highest energy at which Cs 5p holds most of the states is −8.20 eV, and the next band begins 2.50 eV above that.", "The remaining notes are on the crystal's structure and ground state.", "The crystal's relaxation moved far from the starting structure."]}, "run_times": {"this_property": ["Our DFT code, r²SCAN+rVV10 single point with density of states (20 atoms, 60 k-points, 350-point k-mesh for the density of states, spin-polarised): 79 s on 16 vCPUs (AMD EPYC)."]}}